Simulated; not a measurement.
{"formula": "Sr2InNbO6", "space_group": "P2_1/c", "property": "infrared spectrum", "method": {"name": "r²SCAN, from the harmonic vibrations at Γ and the Born charges", "program": "dft", "known_error": "In our tests of r²SCAN on 200 measured infrared and Raman lines of 41 crystals, half of the frequencies were within 1.6% and nine in ten within 7%, soft ones worst, but no intensity was compared with a measurement."}, "notes": ["By symmetry, the optical modes are 12Ag + 12Bg, seen in Raman spectra alone; and 17Au + 16Bu, seen in infrared spectra alone.", "The lines are at their harmonic, transverse frequencies. Stability away from Γ wasn't calculated. Intensities are areas, averaged over directions and for a mole of the formula as it's written. A relative one has the largest as 100, and is null where symmetry forbids the line. Brackets give the direction of the field that is absorbed. Only the main shares of the kinetic energy are given. A line with no motion named may still stretch bonds.", "The remaining notes are on the crystal's structure and ground state.", "In a wide-gap oxide of Ti, V, Nb, Ta, Mo or W, the gap in r²SCAN is typically 0 to 15% below the measured edge of absorption, by our tests."], "caution": "Some of these results are doubtful; see the notes after them.", "values": {"infrared_active_lines": 33, "strongest_line_cm-1": 566, "its_intensity_km_per_mol": 1380, "total_intensity_km_per_mol": 11205, "highest_polar_longitudinal_frequency_cm-1": 731, "lines": [{"frequency_cm-1": 92, "symmetry": "Au (∥ b)", "relative_intensity": 0, "raman_active": false, "kinetic_energy": "Sr 66%"}, {"frequency_cm-1": 97, "symmetry": "Ag", "relative_intensity": null, "raman_active": true, "kinetic_energy": "Sr 73%, O 27%"}, {"frequency_cm-1": 97, "symmetry": "Bu (⊥ b)", "relative_intensity": 2, "raman_active": false, "kinetic_energy": "Sr 84%"}, {"frequency_cm-1": 105, "symmetry": "Au (∥ b)", "relative_intensity": 4, "raman_active": false, "kinetic_energy": "Sr 78%"}, {"frequency_cm-1": 110, "symmetry": "Ag", "relative_intensity": null, "raman_active": true, "kinetic_energy": "Sr 57%, O 43%"}, {"frequency_cm-1": 114, "symmetry": "Bg", "relative_intensity": null, "raman_active": true, "kinetic_energy": "Sr 92%"}, {"frequency_cm-1": 115, "symmetry": "Bu (⊥ b)", "relative_intensity": 6, "raman_active": false, "kinetic_energy": "In 44%, Nb 28%, O 25%"}, {"frequency_cm-1": 124, "symmetry": "Au (∥ b)", "relative_intensity": 0, "raman_active": false, "kinetic_energy": "In 42%, Sr 30%, Nb 17%"}, {"frequency_cm-1": 132, "symmetry": "Bg", "relative_intensity": null, "raman_active": true, "kinetic_energy": "O 61%, Sr 39%"}, {"frequency_cm-1": 133, "symmetry": "Ag", "relative_intensity": null, "raman_active": true, "kinetic_energy": "Sr 96%"}, {"frequency_cm-1": 136, "symmetry": "Bu (⊥ b)", "relative_intensity": 20, "raman_active": false, "kinetic_energy": "Sr 54%, In 19%, O 17%"}, {"frequency_cm-1": 138, "symmetry": "Au (∥ b)", "relative_intensity": 0, "raman_active": false, "kinetic_energy": "In 64%, Nb 29%"}, {"frequency_cm-1": 140, "symmetry": "Bg", "relative_intensity": null, "raman_active": true, "kinetic_energy": "O 83%, Sr 17%"}, {"frequency_cm-1": 144, "symmetry": "Au (∥ b)", "relative_intensity": 20, "raman_active": false, "kinetic_energy": "Sr 62%, O 16%"}, {"frequency_cm-1": 146, "symmetry": "Bg", "relative_intensity": null, "raman_active": true, "kinetic_energy": "Sr 61%, O 39%"}, {"frequency_cm-1": 151, "symmetry": "Bu (⊥ b)", "relative_intensity": 12, "raman_active": false, "kinetic_energy": "Sr 57%, In 19%, O 16%"}, {"frequency_cm-1": 162, "symmetry": "Bg", "relative_intensity": null, "raman_active": true, "kinetic_energy": "Sr 80%, O 20%"}, {"frequency_cm-1": 171, "symmetry": "Ag", "relative_intensity": null, "raman_active": true, "kinetic_energy": "Sr 65%, O 35%"}, {"frequency_cm-1": 196, "symmetry": "Au (∥ b)", "relative_intensity": 45, "raman_active": false, "kinetic_energy": "O 49%, In 32%, Nb 15%"}, {"frequency_cm-1": 203, "symmetry": "Bu (⊥ b)", "relative_intensity": 42, "raman_active": false, "kinetic_energy": "O 49%, In 43%"}, {"frequency_cm-1": 210, "symmetry": "Bu (⊥ b)", "relative_intensity": 67, "raman_active": false, "kinetic_energy": "O 54%, In 42%"}, {"frequency_cm-1": 211, "symmetry": "Au (∥ b)", "relative_intensity": 1, "raman_active": false, "kinetic_energy": "O 71%, In 18%"}, {"frequency_cm-1": 216, "symmetry": "Au (∥ b)", "relative_intensity": 21, "raman_active": false, "kinetic_energy": "O 66%, In 29%"}, {"frequency_cm-1": 221, "symmetry": "Bu (⊥ b)", "relative_intensity": 24, "raman_active": false, "kinetic_energy": "O 46%, In 27%, Nb 20%"}, {"frequency_cm-1": 229, "symmetry": "Ag", "relative_intensity": null, "raman_active": true, "kinetic_energy": "O 96%"}, {"frequency_cm-1": 249, "symmetry": "Au (∥ b)", "relative_intensity": 6, "raman_active": false, "kinetic_energy": "O 62%, Nb 21%, In 17%"}, {"frequency_cm-1": 253, "symmetry": "Ag", "relative_intensity": null, "raman_active": true, "kinetic_energy": "O 96%"}, {"frequency_cm-1": 256, "symmetry": "Bu (⊥ b)", "relative_intensity": 12, "raman_active": false, "kinetic_energy": "O 72%, Nb 15%"}, {"frequency_cm-1": 262, "symmetry": "Au (∥ b)", "relative_intensity": 4, "raman_active": false, "kinetic_energy": "O 52%, Nb 22%"}, {"frequency_cm-1": 273, "symmetry": "Bu (⊥ b)", "relative_intensity": 6, "raman_active": false, "kinetic_energy": "O 70%, Nb 19%"}, {"frequency_cm-1": 276, "symmetry": "Bg", "relative_intensity": null, "raman_active": true, "kinetic_energy": "O 93%"}, {"frequency_cm-1": 293, "symmetry": "Au (∥ b)", "relative_intensity": 27, "raman_active": false, "kinetic_energy": "O 75%, Nb 19%"}, {"frequency_cm-1": 309, "symmetry": "Au (∥ b)", "relative_intensity": 38, "raman_active": false, "kinetic_energy": "Nb 56%, O 29%"}, {"frequency_cm-1": 317, "symmetry": "Bu (⊥ b)", "relative_intensity": 39, "raman_active": false, "kinetic_energy": "Nb 44%, O 40%"}, {"frequency_cm-1": 319, "symmetry": "Bu (⊥ b)", "relative_intensity": 55, "raman_active": false, "kinetic_energy": "O 53%, Nb 37%"}, {"frequency_cm-1": 328, "symmetry": "Bu (⊥ b)", "relative_intensity": 63, "raman_active": false, "kinetic_energy": "O 66%, Nb 28%"}, {"frequency_cm-1": 335, "symmetry": "Ag", "relative_intensity": null, "raman_active": true, "kinetic_energy": "O 99%"}, {"frequency_cm-1": 361, "symmetry": "Bg", "relative_intensity": null, "raman_active": true, "kinetic_energy": "O 99%"}, {"frequency_cm-1": 372, "symmetry": "Bu (⊥ b)", "relative_intensity": 1, "raman_active": false, "kinetic_energy": "O 60%, Nb 28%"}, {"frequency_cm-1": 385, "symmetry": "Au (∥ b)", "relative_intensity": 1, "raman_active": false, "kinetic_energy": "O 65%, Nb 25%"}, {"frequency_cm-1": 400, "symmetry": "Bg", "relative_intensity": null, "raman_active": true, "kinetic_energy": "O 99%"}, {"frequency_cm-1": 411, "symmetry": "Ag", "relative_intensity": null, "raman_active": true, "kinetic_energy": "O 100%"}, {"frequency_cm-1": 417, "symmetry": "Ag", "relative_intensity": null, "raman_active": true, "kinetic_energy": "O 100%"}, {"frequency_cm-1": 444, "symmetry": "Bg", "relative_intensity": null, "raman_active": true, "kinetic_energy": "O 100%"}, {"frequency_cm-1": 446, "symmetry": "Au (∥ b)", "relative_intensity": 2, "raman_active": false, "kinetic_energy": "O 79%"}, {"frequency_cm-1": 524, "symmetry": "Ag", "relative_intensity": null, "raman_active": true, "kinetic_energy": "O 100%", "motion": "stretches Nb–O"}, {"frequency_cm-1": 525, "symmetry": "Bg", "relative_intensity": null, "raman_active": true, "kinetic_energy": "O 100%", "motion": "stretches Nb–O"}, {"frequency_cm-1": 531, "symmetry": "Ag", "relative_intensity": null, "raman_active": true, "kinetic_energy": "O 100%", "motion": "stretches Nb–O"}, {"frequency_cm-1": 547, "symmetry": "Bu (⊥ b)", "relative_intensity": 2, "raman_active": false, "kinetic_energy": "O 95%", "motion": "stretches Nb–O"}, {"frequency_cm-1": 555, "symmetry": "Au (∥ b)", "relative_intensity": 91, "raman_active": false, "kinetic_energy": "O 96%", "motion": "stretches Nb–O"}, {"frequency_cm-1": 563, "symmetry": "Au (∥ b)", "relative_intensity": 12, "raman_active": false, "kinetic_energy": "O 95%", "motion": "stretches Nb–O"}, {"frequency_cm-1": 566, "symmetry": "Bu (⊥ b)", "relative_intensity": 100, "raman_active": false, "kinetic_energy": "O 97%", "motion": "stretches Nb–O"}, {"frequency_cm-1": 570, "symmetry": "Au (∥ b)", "relative_intensity": 0, "raman_active": false, "kinetic_energy": "O 90%", "motion": "stretches Nb–O"}, {"frequency_cm-1": 573, "symmetry": "Bu (⊥ b)", "relative_intensity": 89, "raman_active": false, "kinetic_energy": "O 97%", "motion": "stretches Nb–O"}, {"frequency_cm-1": 707, "symmetry": "Bg", "relative_intensity": null, "raman_active": true, "kinetic_energy": "O 99%", "motion": "stretches Nb–O"}, {"frequency_cm-1": 773, "symmetry": "Bg", "relative_intensity": null, "raman_active": true, "kinetic_energy": "O 100%", "motion": "stretches Nb–O"}, {"frequency_cm-1": 792, "symmetry": "Ag", "relative_intensity": null, "raman_active": true, "kinetic_energy": "O 100%", "motion": "stretches Nb–O"}]}, "structure": {"cell": {"a": 5.734, "b": 5.769, "c": 9.947, "beta": 125.29}, "sites": [["Sr", "4e", 0.2435, 0.0303, 0.7496], ["In", "2a", 0, 0, 0], ["Nb", "2d", 0.5, 0, 0.5], ["O", "4e", 0.1909, 0.206, 0.4646], ["O", "4e", 0.2579, 0.7257, 0.4623], ["O", "4e", 0.33, 0.0162, 0.2605]], "relaxed_in": "r²SCAN", "starting_structure": "a measured one from the Crystallography Open Database"}, "ground_state": {"method": "r²SCAN", "program": "dft", "energy_above_hull_meV_per_atom": 0, "magnetic_order": "none"}, "notes_on_the_results": {"notes": ["The second strongest line, at 555 cm⁻¹, is 91% as strong as the strongest, so a small error could make them change places.", "The Born charges, as means over directions and each element's atoms, are 2.50 for Sr, 4.08 for In, 6.68 for Nb and −2.63 for O.", "The remaining notes are on the crystal's structure and ground state.", "Learned potentials relaxed some other structures of this formula and put them higher, and DFT didn't calculate them, so one may still be lower."]}, "run_times": {"this_property": ["r²SCAN DFPT Γ-point phonons, permittivity and Born charges with their ground state (20 atoms, 36 k-points, further k-points of its own for the field's response): 1.8 min on 16 vCPUs (Intel Xeon)."]}}